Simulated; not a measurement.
{"formula": "Sn6TeSe3S2", "space_group": "C2/m", "property": "band gap", "method": {"name": "HSE06, without phonons or spin–orbit coupling, but for the values that name the coupling", "program": "dft", "known_error": "In our tests HSE06 closed several narrow gaps, of up to 0.3 eV, and an optical one of 0.75 eV. A zero can also be false where the real crystal has a lower symmetry."}, "notes": ["The calculation keeps the crystal's symmetry, so it could miss a gap that needs orbitals or charges to order, or atoms to pair."], "caution": "The crystal's structure or ground state is in some doubt; see the notes after the results.", "values": {"band_gap_eV": 0.0, "band_gap_with_spin_orbit_eV": 0.0}, "structure": {"cell": {"a": 17.754, "b": 4.16, "c": 8.894, "beta": 96.7}, "sites": [["Sn", "4i", 0.177, 0, 0.5768], ["Sn", "4i", 0.1784, 0, 0.0813], ["Sn", "4i", 0.4934, 0, 0.7347], ["Te", "2a", 0, 0, 0], ["Se", "2c", 0, 0, 0.5], ["Se", "4i", 0.3427, 0, 0.229], ["S", "4i", 0.3319, 0, 0.7349]], "relaxed_in": "r²SCAN+rVV10", "starting_structure": "a calculated one from the Alexandria database"}, "ground_state": {"method": "r²SCAN+rVV10", "program": "dft", "energy_above_hull_meV_per_atom": 65, "band_gap_eV": 0.0, "band_gap_with_spin_orbit_eV": 0.0, "magnetic_order": "none"}, "notes_on_the_results": {"notes": ["The valence and conduction bands overlap, by at least 0.24 eV.", "When HSE06 is made self-consistent with spin–orbit coupling, any gap is still under 0.05 eV.", "The remaining notes are on the crystal's structure and ground state.", "The crystal's relaxation moved far from the starting structure."]}, "run_times": {"this_property": ["HSE06 single point with band energies (12 atoms, 60 k-points, bands at 5 k-points): 57 s on 16 vCPUs (AMD EPYC).", "HSE06+SOC single point with band energies (12 atoms, 60 k-points, bands at 2 k-points): 9.2 min on 16 vCPUs (AMD EPYC).", "Together these used 2.7 vCPU-hours."]}}